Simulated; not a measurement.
{"formula": "Y2NiPt", "space_group": "Amm2", "property": "optical response and colour of a metal", "method": {"name": "r²SCAN", "program": "dft", "known_error": "In our tests on 21 metals, its reflectance near 633 nm missed the measured one by 4 percentage points in the median, but by 19 to 28 in copper, TiN and AuAl₂, and in an earlier test by 38 in VN."}, "notes": ["The spectrum is that of independent particles, without local fields or spin–orbit coupling. The free electrons' damping isn't calculated, but taken as 0.1 eV. The transitions between bands are smeared by 0.1 eV, and their lifetimes, which would smooth peaks and dips, are left out.", "A reflectance is a flat surface's at normal incidence, and the colour is that of its mirror reflection in daylight. They and ε are means over polarisations. The film is free-standing and has that mean ε, and the sunlight is AM1.5G. The sphere is far smaller than the wavelength, and a value for a range is a mean over photon energy.", "The lowest plasmon is taken as the first energy at which ε₁ rises through zero with an ε₂ under 2, or under 5 if that zero is sharp. The strongest peak of energy loss can lie far higher. Over 8 eV ε₁ often grazes zero, so the plasmon can be many eV wide, and another zero could have counted. Its energy hasn't been tested against measurement."], "structure": {"cell": {"a": 4.254, "b": 3.846, "c": 10.377}, "sites": [["Y", "2a", 0, 0, 0], ["Y", "2b", 0.5, 0, 0.2813], ["Ni", "2a", 0, 0, 0.7185], ["Pt", "2b", 0.5, 0, 0.5653]], "relaxed_in": "r²SCAN", "starting_structure": "a calculated one from the Alexandria database"}, "values": {"unscreened_plasma_energy_of_free_electrons_eV": 4.42, "least_unscreened_plasma_energy_over_polarisations_eV": 3.36, "polarisation_of_plasmon_and_onset": "along a", "lowest_plasmon_eV": 12.81, "interband_onset_eV": null, "reflectance_percent": {"450 nm": 53, "550 nm": 56, "633 nm": 55, "650 nm": 56}, "permittivity_at_633_nm": {"ε1": -3.1, "ε2": 19}, "interband_ε2": {"0.5 eV": 33, "0.75 eV": 32, "1 eV": 26, "1.25 eV": 29, "1.5 eV": 26, "2 eV": 18, "3 eV": 9.9, "5 eV": 6.7}, "plasmonic_quality_−ε1/ε2_at_633_nm": 0.16, "colour_CIELAB": {"L*": 79, "a*": -1, "b*": 3, "C*": 3}, "sunlight_absorbed_by_an_opaque_piece_percent": 41, "daylight_through_a_10_nm_film_percent": 26, "width_of_hyperbolic_range_eV": 0.0, "absorption_of_a_small_sphere_in_water_um2_per_um3": {"400 to 700 nm": 19, "700 to 1350 nm": 5.5}, "mean_interband_ε2_from_800_to_2500_nm": 29}, "ground_state": {"method": "r²SCAN", "program": "dft", "energy_above_hull_meV_per_atom": 0, "magnetic_order": "none"}, "notes_on_the_results": {"notes": ["The free electrons' plasma energy is 4.42 eV (5.2 along a, 4.5 along b and 3.4 along c). The plasmon is given for light polarised along a, where the crystal conducts best. That polarisation's ε₁ first rises through zero at 1.43 eV, but with an ε₂ of 25 that is too damped to count as a plasmon. The lowest zero that is sharp, or has little loss, is the plasmon at 12.81 eV.", "For light polarised along a, the ε₂ of the transitions between bands is already over 1 at 0.3 eV, the lowest energy that is looked at, so no onset is given. A clear window, in which it stays under 1 just above the plasmon, is looked for only where the plasmon lies under 5 eV.", "At 633 nm, depending on the polarisation, it reflects 60% along a, 51% along b and 54% along c, a contrast of 9 points.", "The absorption of a small sphere of it in water has no strong, clear peak between 0.5 and 5 eV, but rises to 73 μm² per μm³ by 5 eV. The sphere's plasmon needs ε₁ near −3.5 and a small ε₂.", "From 0.46 eV to 1.26 eV, ε₁ is negative for one polarisation and positive for another, and that is the widest of several such stretches. But to count as hyperbolic it has to be larger in size than ε₂ in both, and no such range is 0.05 eV wide. Within that stretch it comes nearest at 0.60 eV, where ε is −52 + 34i along a, −38 + 55i along b and 16 + 43i along c."]}, "run_times": {"this_property": ["r²SCAN single point with independent-particle optics (4 atoms, 756 k-points, 45 empty bands): 20 min on 4 vCPUs (AMD EPYC)."]}}